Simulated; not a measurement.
{"material": "rutile TiO₂ with 1 Zr for Ti in 16 formula units, stress-free", "wanted": "its energy against competing phases", "series": ["rutile TiO₂ with n times 1 Zr for Ti, in the lowest arrangement found, stress-free: the share changes", "rutile TiO₂ with n times 1 Zr for Ti, with its cations in a quasi-random order, stress-free: the share changes", "rutile TiO₂ with 1 M for Ti in 16 formula units, stress-free: M changes"], "method": "Plane-wave PAW DFT in VASP 6.6.1 (a patched build, r10), at 0 K and without spin, in a neutral periodic cell, Ti₁₅ZrO₃₂. It has a cutoff of 600 eV, mostly the GW potentials, a correction for Pulay stress, and 8 k-points, moved a quarter of a step off Γ. The learned potential PET-MAD searched for distortions from 34 shaken starts, and PBEsol relaxed its lowest minimum. Each functional relaxed the atoms and the lattice itself, and went on downhill wherever a vibration at Γ was unstable, alone or with a strain, whose stiffness was taken from the learned potential. So only distortions with this cell's period were tried. Each other phase has its own search and relaxations, in a cell and on a k-mesh of its own. The α-PbO₂-type and brookite cells had no test of their vibrations in DFT. HSE06's energies are for the r²SCAN+rVV10 structures, as PBEsol's on a fine k-mesh plus the hybrid's change from it on a coarse one.", "definitions": "A formula unit is that of the undoped host, TiO₂, with its share of any added or missing atoms. Energies have no zero-point or thermal part, and no surfaces. A cell's framework is the bonds of the cations on Ti's sites, up to 1.3 times each one's mean length. The cell counts as its phase while it keeps most of the ideal framework's bonds, gains few others, and keeps roughly its shape, so it may be tilted, distorted, or rebuilt around a dopant. Coordinations are Hoppe's effective ones.", "known_errors": ["Against measurements, where the first method is judged by marks that were set beforehand.", "The enthalpy from undoped rutile to anatase, brookite and α-PbO₂-type TiO₂, in r²SCAN+rVV10, PBEsol, the LDA and HSE06: 3 changes are off by 169%, 287%, 240% and 305% of their mean size (mark 50%); the sign is right in 0, 0, 0 and 0 of 3 (mark 100%). That misses.", "Every method here puts undoped anatase, brookite and α-PbO₂-type TiO₂ below rutile, though all three are measured to lie above it.", "In four cases, finer k-meshes moved these energies by up to 1.5 meV per formula unit (6% of that difference), and HSE06's by up to 4 meV (1% of that one).", "A doped cell is one arrangement, and not an average over them. So the arrangement, and the cell's shape, can decide the sign of a change, and of a trend with the share.", "The learned potential slightly favours polar forms. Of the first 135 cells that were searched again from another seed, two ended lower, by 1 and 4 meV per formula unit. "], "the anatase phase's energy over the rutile one's, in meV per formula unit": {"r²SCAN+rVV10": -3.5, "PBEsol": -63.4, "LDA": -34.6, "HSE06": -95.0, "methods_agree_on_the_sign": "yes"}, "the α-PbO₂-type phase's energy over the rutile one's, in meV per formula unit": {"r²SCAN+rVV10": -36.4, "PBEsol": -31.3, "LDA": -38.0, "HSE06": -18.2, "methods_agree_on_the_sign": "yes"}, "the brookite phase's energy over the rutile one's, in meV per formula unit": {"r²SCAN+rVV10": -18.8, "PBEsol": -44.6, "LDA": -34.6, "HSE06": -46.3, "methods_agree_on_the_sign": "yes"}, "changes": {"from": "rutile TiO₂, stress-free", "the anatase phase's energy over the rutile one's, in meV per formula unit": {"r²SCAN+rVV10": 0.8, "PBEsol": -0.6, "LDA": 0.0, "HSE06": -3.7, "methods_agree_on_the_sign": "too close to tell"}, "the α-PbO₂-type phase's energy over the rutile one's, in meV per formula unit": {"r²SCAN+rVV10": -9.8, "PBEsol": -8.9, "LDA": -9.5, "HSE06": -12.0, "methods_agree_on_the_sign": "yes"}, "the brookite phase's energy over the rutile one's, in meV per formula unit": {"r²SCAN+rVV10": -3.1, "PBEsol": -3.3, "LDA": -3.2, "HSE06": -5.5, "methods_agree_on_the_sign": "yes"}}, "each_phase_in_r²SCAN+rVV10": {"rutile": {"space_group": "Fmmm", "a_b_c_A": [4.6, 4.6, 2.972], "volume_per_formula_unit_A3": 31.44, "mean_bond_A_and_coordination": {"Ti": [1.957, 6.0], "Zr": [2.067, 6.0]}, "framework's_bonds": {"ideal": 96, "lost": 0, "new": 0}, "largest_shift_from_an_ideal_site_A": 0.12, "HSE06_gap_eV": 3.41}, "anatase": {"space_group": "P-4m2", "a_b_c_A": [3.789, 3.789, 9.614], "volume_per_formula_unit_A3": 34.5, "mean_bond_A_and_coordination": {"Ti": [1.948, 5.9], "Zr": [2.052, 5.9]}, "framework's_bonds": {"ideal": 96, "lost": 0, "new": 0}, "largest_shift_from_an_ideal_site_A": 0.12, "HSE06_gap_eV": 3.7}, "α-PbO₂-type": {"space_group": "C2", "a_b_c_A": [4.567, 5.509, 4.904], "volume_per_formula_unit_A3": 30.85, "mean_bond_A_and_coordination": {"Ti": [1.942, 5.5], "Zr": [2.068, 5.7]}, "framework's_bonds": {"ideal": 96, "lost": 0, "new": 0}, "largest_shift_from_an_ideal_site_A": 0.18, "HSE06_gap_eV": 4.3}, "brookite": {"space_group": "P1", "a_b_c_A": [9.219, 5.463, 5.149], "volume_per_formula_unit_A3": 32.41, "mean_bond_A_and_coordination": {"Ti": [1.945, 5.8], "Zr": [2.065, 5.9]}, "framework's_bonds": {"ideal": 96, "lost": 0, "new": 0}, "largest_shift_from_an_ideal_site_A": 0.18, "HSE06_gap_eV": 3.94}}, "run_times": ["a search with the learned potential PET-MAD, 5 runs (48 atoms): 104 to 305 s each on 16 vCPUs (AMD EPYC).", "PBEsol relaxation in VASP, 9 runs (48 atoms): 100 to 965 s each on 32 vCPUs (AMD EPYC, Intel Xeon).", "PBEsol forces on displaced atoms in VASP, 10 runs (48 atoms): 1,004 to 2,523 s each on 32 vCPUs (AMD EPYC, Intel Xeon).", "r²SCAN+rVV10 relaxation in VASP, 6 runs (48 atoms): 534 to 1,904 s each on 32 vCPUs (AMD EPYC, Intel Xeon).", "PBEsol permittivity and Born charges by perturbation theory in VASP, 3 runs (48 atoms): 1,996 to 8,657 s each on 32 vCPUs (AMD EPYC, Intel Xeon).", "r²SCAN+rVV10 forces on displaced atoms in VASP, 9 runs (48 atoms): 940 to 1,714 s each on 32 vCPUs (AMD EPYC, Intel Xeon).", "r²SCAN+rVV10 relaxation under constant forces in VASP, 3 runs (48 atoms): 1,592 to 2,687 s each on 32 vCPUs (AMD EPYC).", "r²SCAN+rVV10 levels on a fine mesh in VASP (48 atoms): 1,834 s on 32 vCPUs (AMD EPYC).", "PBEsol relaxation under constant forces in VASP, 3 runs (48 atoms): 417 to 1,349 s each on 32 vCPUs (AMD EPYC).", "PBEsol levels on a fine mesh in VASP, 5 runs (48 atoms): 666 to 1,049 s each on 32 vCPUs (AMD EPYC).", "LDA relaxation in VASP, 4 runs (48 atoms): 151 to 999 s each on 32 vCPUs (AMD EPYC).", "LDA forces on displaced atoms in VASP, 4 runs (48 atoms): 711 to 1,237 s each on 32 vCPUs (AMD EPYC, Intel Xeon).", "LDA permittivity and Born charges by perturbation theory in VASP (48 atoms): 3,050 s on 32 vCPUs (AMD EPYC).", "LDA relaxation under constant forces in VASP, 2 runs (48 atoms): 495 to 1,318 s each on 32 vCPUs (AMD EPYC).", "LDA levels on a fine mesh in VASP (48 atoms): 725 s on 32 vCPUs (AMD EPYC).", "HSE06 single point in VASP, 4 runs (48 atoms): 1,661 to 2,029 s each on 32 vCPUs (AMD EPYC, Intel Xeon).", "dielectric-dependent hybrid single point in VASP (48 atoms): 1,336 s on 32 vCPUs (AMD EPYC).", "forces on displaced atoms in VASP, with no result as it passed its time limit: 9,004 s on 32 vCPUs (Intel Xeon)."]}